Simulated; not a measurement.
{"formula": "Ba3Pt2In", "space_group": "P2_1/c", "property": "electric field gradients and quadrupole couplings", "method": {"name": "r²SCAN", "program": "dft", "known_error": "These runs use's own PAW data, which differ from the ground state's."}, "notes": ["The gradients are for atoms at rest. Vzz is the tensor's principal value of largest size. A coupling is the size of eQVzz/h, for the isotope's tabulated quadrupole moment Q (Stone, IAEA, INDC(NDS)-0833, 2021). A site's number counts its element's sites in the structure's order.", "Spin–orbit coupling is left out, which can move the gradients at and beside Pt and In. In our tests it moved some heavy elements' by next to nothing, and Bi's in Bi₂Se₃ by over half."], "caution": "Some of these results are doubtful; see the notes after them.", "values": {"sites": {"Ba1": {"Vzz_1e21_V_per_m2": -4.91, "asymmetry": 0.68, "isotope": "137Ba", "quadrupole_coupling_size_MHz": 28.0, "highest_NQR_line_MHz": 15.0}, "Ba2": {"Vzz_1e21_V_per_m2": 8.91, "asymmetry": 0.79, "isotope": "137Ba", "quadrupole_coupling_size_MHz": 50.8, "highest_NQR_line_MHz": 27.9}, "Ba3": {"Vzz_1e21_V_per_m2": -6.83, "asymmetry": 0.84, "isotope": "137Ba", "quadrupole_coupling_size_MHz": 39.0, "highest_NQR_line_MHz": 21.7}, "Pt1": {"Vzz_1e21_V_per_m2": -32.0, "asymmetry": 0.24, "Vzz_axis": "at 15° to its shortest bond (to In)"}, "Pt2": {"Vzz_1e21_V_per_m2": -39.3, "asymmetry": 0.24, "Vzz_axis": "towards a neighbouring In"}, "In": {"Vzz_1e21_V_per_m2": 16.3, "asymmetry": 0.34, "isotope": "115In", "quadrupole_coupling_size_MHz": 304, "highest_NQR_line_MHz": 50.3}}}, "structure": {"cell": {"a": 9.635, "b": 8.981, "c": 12.527, "beta": 129.87}, "sites": [["Ba", "4e", 0.2115, 0.1898, 0.1524], ["Ba", "4e", 0.2367, 0.5159, 0.9565], ["Ba", "4e", 0.2555, 0.5289, 0.4019], ["Pt", "4e", -0.0136, 0.2236, 0.8148], ["Pt", "4e", 0.4651, 0.492, 0.2727], ["In", "4e", 0.3302, 0.7215, 0.7252]], "relaxed_in": "r²SCAN", "starting_structure": "a calculated one from the Alexandria database"}, "ground_state": {"method": "r²SCAN", "program": "dft", "energy_above_hull_meV_per_atom": 38, "magnetic_order": "none"}, "notes_on_the_results": {"notes": ["By Löwdin's projections in the DFT code, Pt1's d orbitals hold 9.18 electrons, and dxy + dx²−y² − (dxz + dyz)/2 − dz² is +0.04, with z along the axis of Vzz; Pt2's d orbitals hold 9.16 electrons, and dxy + dx²−y² − (dxz + dyz)/2 − dz² is +0.08, with z along the axis of Vzz. These counts move charge from anions to cations, so they compare only between sites with like neighbours, and to about 0.03 electron. A positive imbalance makes Vzz more positive, but uneven p orbitals, which aren't counted, often outweigh it.", "The gradient at Pt1 and Pt2 is what is left of large parts that cancel.", "At Ba1, Ba2, Ba3 and In, a coarser mesh of k-points may change the gradient by up to a quarter, or by 0.04 × 10²¹ V/m² where it is small.", "We haven't compared a gradient at Pt1 and Pt2 with measurement, so the known error doesn't cover it.", "Where the asymmetry is near 1, Vzz's sign and axis say little."]}, "run_times": {"this_property": ["r²SCAN single point with electric field gradients (24 atoms, 240 k-points): 2.2 min on 16 vCPUs (Intel Xeon).", "r²SCAN single point with electric field gradients on a coarser k-mesh as a check (24 atoms, 120 k-points): 77 s on 16 vCPUs (Intel Xeon).", "r²SCAN single point (24 atoms, 120 k-points): 1.8 min on 16 vCPUs (Intel Xeon).", "Together these used 85 vCPU-minutes."]}}